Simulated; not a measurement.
{"formula": "Zn2AlO2N", "space_group": "Cmc2_1", "property": "effective masses", "method": {"name": "r²SCAN without spin–orbit coupling or phonons, as the bare bands' conductivity masses, averaged over each edge's carriers at 300 K", "program": "The DFT code and BoltzTraP2 26.3.1", "known_error": "In our tests against HSE06 with spin–orbit coupling, r²SCAN's mean masses were 8% off for the electrons of 12 semiconductors and 13% off for the holes of nine, which were mostly too light."}, "notes": ["A carrier's mass is the harmonic mean over directions.", "The distance to the next band is the least at one k-point, among the states within 0.1 eV of the edge.", "The remaining notes are on the crystal's structure and ground state.", "The gap of an oxide of Zn, Cd, In or tetravalent Sn in r²SCAN is often half the real one."], "structure": {"cell": {"a": 9.463, "b": 5.531, "c": 5.169}, "sites": [["Zn", "8b", 0.1594, 0.1751, 0], ["Al", "4a", 0, 0.3406, 0.4963], ["O", "8b", 0.1551, 0.1761, 0.6045], ["N", "4a", 0, 0.3548, 0.1405]], "relaxed_in": "r²SCAN", "starting_structure": "a calculated one from the Alexandria database"}, "values": {"electron_mass_mₑ": 0.28, "electron_masses_by_direction_mₑ": {"along a": 0.28, "along c": 0.29, "along b": 0.29}, "electron_density_of_states_mass_mₑ": 0.28, "effective_density_of_conduction_states_at_300_K_per_cm3": 3.7e+18, "conduction_bottom_at": "Γ", "distance_to_the_next_conduction_band_eV": 4.02, "hole_mass_mₑ": 1.5, "hole_masses_by_direction_mₑ": {"along c": 0.68, "along b": 3.8, "along a": 4.2}, "hole_density_of_states_mass_mₑ": 2.7, "effective_density_of_valence_states_at_300_K_per_cm3": 1.1e+20, "valence_top_at": "Γ", "distance_to_the_next_valence_band_eV": 0.03}, "ground_state": {"method": "r²SCAN", "program": "dft", "energy_above_hull_meV_per_atom": 10, "magnetic_order": "none"}, "run_times": {"this_property": ["r²SCAN single point with band energies, 2 runs (12 atoms, 72 k-points): 13 s (bands at 80 k-points) and 14 s (bands at 68 k-points) on 4 vCPUs (AMD EPYC).", "r²SCAN single point with band energies, 4 runs (12 atoms, 72 k-points): from 9 s to 13 s (both of those: bands at 320 k-points) on 16 vCPUs (AMD EPYC), summing to 44 s.", "BoltzTraP2, band interpolation and Boltzmann transport (12 atoms, 5 bands, 612 irreducible k-points): 36 s on 4 vCPUs (AMD EPYC).", "Together these used 16 vCPU-minutes."]}}